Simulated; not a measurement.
{"formula": "Y2ZnO4", "space_group": "C2/m", "property": "point defect", "of": {"defect": "Mg on Y's site", "site": ["Y", "4i", 0.1132, 0, 0.4517]}, "method": {"name": "HSE06 supercell at one k-point, with the atoms held where r²SCAN left them after a search in PBEsol, and corrected for its size", "program": "VASP 6.6.1, with our DFT code for the band gap and the permittivities, and pydefect 0.10.1 for the correction", "known_error": "Only two deep acceptors' levels were checked, which were 0.06 and 0.13 eV deeper than measured; it binds localised holes less deeply than our study in r²SCAN, by up to 2 eV in the widest gaps."}, "notes": ["Charges from +1 to −1 were calculated, in a supercell of 70 atoms whose images lie 9.7 Å apart. There, at one mean-value k-point, away from Γ, VASP relaxed eleven defect structures with PBEsol, and then, with r²SCAN, the best at each charge that the defect held. A relaxation stops, often at its first step in the second functional, once it is predicted to gain under 4 meV more in the first or 8 meV in the second, and that gain is counted. One that runs out of steps may have up to 50 meV left. The size correction (after Kumagai and Oba) uses a static permittivity of 11 to 25 by axis. Of two sites it is on the one that is lowest at a charge of −1, by 0.29 eV in PBEsol. Its other charges were started only there, and on another site its levels may differ.", "This Mg has no valence electron left to give once the defect's charge is −1, so at +1 the further holes are on the host's atoms. Only the nearest neighbours are listed, so longer bonds may be left out.", "The remaining notes are on the crystal's structure and ground state.", "The gap in r²SCAN is typically 20 to 30% too narrow, by our tests."], "caution": "Some of these results are doubtful; see the notes after them.", "structure": {"cell": {"a": 13.357, "b": 3.541, "c": 9.724, "beta": 121.08}, "sites": [["Y", "4i", 0.1132, 0, 0.4517], ["Y", "4i", 0.3433, 0, 0.1874], ["Zn", "4i", 0.349, 0, 0.7898], ["O", "4i", 0.0809, 0, 0.6544], ["O", "4i", 0.2548, 0, 0.3677], ["O", "4i", 0.298, 0, 0.9326], ["O", "4i", 0.4546, 0, 0.7211]], "relaxed_in": "r²SCAN", "starting_structure": "a guess, made by putting other elements into another crystal's structure, and relaxing or resizing it with learned potentials"}, "values": {"host_band_gap_eV": 4.63, "stable_charges": [1, -1], "transition_levels": [{"charges": "+1/-1", "above_valence_band_eV": 1.12, "below_conduction_band_eV": 3.51}]}, "ground_state": {"method": "r²SCAN", "program": "our DFT code", "energy_above_hull_meV_per_atom": 63, "magnetic_order": "none"}, "notes_on_the_results": {"notes": ["VASP then ran HSE06 on three of the defect's structures and on the perfect cell, with the atoms held. Those are the states that were stable in r²SCAN or might become so, and the hybrid hasn't tested any other charge. The valence-band top is the perfect cell's highest level, moved by r²SCAN's step from its k-point to the true top, and the gap of 4.6 eV is HSE06's by our DFT code.", "As the Fermi level rises through the gap, the defect's charge goes from +1 to −1. (+1/−1) lies 1.12 eV above the valence-band top and 3.51 eV below the conduction-band bottom. It takes more than one electron at once (negative U), and there the charge 0 lies 0.27 eV higher.", "Counting from the valence-band top, the study from r²SCAN's energies, in the same gap, has (+1/0) unsettled at 0.92 eV; (0/−1) at 1.18 eV. That study's energy at a charge of 0 isn't plain r²SCAN's, whose self-interaction tends to spread a carrier. The trapped hole's energy is taken from its orbital, as calculated in the same structure without that carrier.", "At a charge of −1, it has 4 O at 2.02 to 2.07 Å, where Y had 7 O at 2.23 to 2.48 Å (of which 3 O are now 2.62 to 2.85 Å away), and lies 0.3 Å off the site. At a charge of +1, it has 5 O at 2.01 to 2.31 Å, where Y had 7 O at 2.23 to 2.48 Å (of which 2 O are now 2.71 Å away), and lies 0.4 Å off the site, and one O atom has moved 0.9 Å towards the defect's site, and two O have formed a bond of 1.53 Å.", "At a charge of +1, HSE06 leaves a force of 1.0 eV/Å, net of any in the perfect cell, on an atom, so that state might gain up to some tenths of an eV by relaxing. With self-interaction taken out, the study in r²SCAN traps a hole 1.18 eV from the valence-band top, at a charge of 0. Methods can differ by half an eV or more on such a carrier, even on one structure.", "HSE06 often makes so wide a gap too narrow, by a few tenths of an eV or, in the widest, by over 2 eV, so levels may lie further from one edge or both than is given, and one just inside the true gap may be missed."]}, "run_times": {"this_property": ["Our DFT code, r²SCAN single point (14 atoms, 54 k-points): 9 s on 4 vCPUs (Intel Xeon).", "Our DFT code, HSE06 single point with band energies (14 atoms, 36 k-points, bands at 2 k-points): 43 s on 16 vCPUs (Intel Xeon).", "Our DFT code, r²SCAN single point with band energies (14 atoms, 108 k-points, bands at 4 k-points): 16 s on 4 vCPUs (Intel Xeon).", "Our DFT code, r²SCAN DFPT Γ-point phonons, permittivity and Born charges with their ground state (14 atoms, 54 k-points, further k-points of its own for the field's response): 34 s on 16 vCPUs (AMD EPYC).", "pydefect, finite-size charge corrections, 20 runs: 2 to 5 s each on 4 vCPUs, summing to 57 s.", "Its runs, timed or not, include those on the perfect crystal, and the semilocal search for the defect's structures."]}}